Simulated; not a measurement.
{"formula": "Sr3Ge2As4", "space_group": "C2/c", "property": "band gap", "method": {"name": "HSE06, without phonons or spin–orbit coupling, but for the values that name the coupling", "program": "dft", "known_error": "In our tests on 150 semiconductors to which it gave 1 to 4 eV, HSE06 missed the measured gap by 0.3 eV on average, and was up to about 1 eV too narrow in ionic ones."}, "values": {"band_gap_eV": 1.21, "gap_type": "direct", "valence_top_at": "Γ", "conduction_bottom_at": "Γ", "least_direct_gap_eV": 1.21, "band_gap_with_spin_orbit_eV": 1.19}, "structure": {"cell": {"a": 9.316, "b": 16.998, "c": 7.413, "beta": 122.3}, "sites": [["Sr", "4e", 0, 0.0601, 0.25], ["Sr", "4e", 0, 0.5652, 0.25], ["Sr", "4e", 0, 0.815, 0.25], ["Ge", "8f", 0.1551, 0.3231, 0.3445], ["As", "8f", 0.2459, 0.196, 0.2728], ["As", "8f", 0.2495, 0.4377, 0.2499]], "relaxed_in": "r²SCAN+rVV10", "starting_structure": "a guess, made by putting other elements into another crystal's structure, and relaxing or resizing it with learned potentials"}, "ground_state": {"method": "r²SCAN+rVV10", "program": "dft", "energy_above_hull_meV_per_atom": 11, "band_gap_eV": 0.9, "magnetic_order": "none"}, "notes_on_the_results": {"notes": ["The gap with spin–orbit coupling is HSE06's, less the 0.02 eV that the coupling takes from the gap in r²SCAN on this structure.", "The remaining notes are on the crystal's structure and ground state.", "The crystal lies 11 meV per atom above another structure of this formula, a measured one (COD 1528462) in space group P2_1/c."]}, "run_times": {"this_property": ["HSE06 single point with band energies (18 atoms, 36 k-points, bands at 8 k-points): 33 s on 32 vCPUs (AMD EPYC).", "r²SCAN single point (18 atoms, 3×3×3 k-mesh): 21 s on 4 vCPUs (Intel Xeon).", "r²SCAN single point (18 atoms, 90 k-points): 12 s on 16 vCPUs (AMD EPYC).", "r²SCAN single point with band energies, 3 runs (18 atoms, 48 k-points): from 9 s (bands at 15 k-points) to 20 s (bands at 97 k-points) on 16 vCPUs (AMD EPYC), summing to 44 s.", "r²SCAN+SOC single point with band energies (18 atoms, 36 k-points, with a search for the band edges over many further k-points): 28 s on 16 vCPUs (AMD EPYC).", "Together these used 41 vCPU-minutes.", "Of these, the runs added for a study of the band edges with spin–orbit coupling (methods run: r²SCAN, r²SCAN+SOC) used 24 vCPU-minutes.", "A calculation may also rest on runs that weren't added for it."]}}